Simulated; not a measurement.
{"formula": "BaCaSn", "space_group": "P4/nmm", "property": "effective masses", "method": {"name": "r²SCAN without spin–orbit coupling or phonons, as the bare bands' conductivity masses, averaged over each edge's carriers at 300 K", "program": "The DFT code and BoltzTraP2 26.3.1", "known_error": "In our tests against HSE06 with spin–orbit coupling, r²SCAN's mean masses were 8% off for the electrons of 12 semiconductors and 13% off for the holes of nine, which were mostly too light."}, "notes": ["A carrier's mass is the harmonic mean over directions.", "The distance to the next band is the least at one k-point, among the states within 0.1 eV of the edge.", "Spin–orbit coupling on its heavy atoms can change the masses markedly.", "Spin–orbit coupling splits a degenerate valence top, and can make the holes' density-of-states mass lighter.", "The remaining notes are on the crystal's structure and ground state.", "With spin–orbit coupling a gap in r²SCAN is usually too narrow, so it needn't be nearer the real one than the gap without."], "caution": "The crystal's structure or ground state is in some doubt; see the notes after the results.", "structure": {"origin_choice": 2, "cell": {"a": 5.272, "c": 8.415}, "sites": [["Ba", "2c", 0.25, 0.25, 0.3555], ["Ca", "2a", 0.75, 0.25, 0], ["Sn", "2c", 0.25, 0.25, 0.7759]], "relaxed_in": "r²SCAN", "starting_structure": "a calculated one from the Alexandria database"}, "values": {"electron_mass_mₑ": 0.22, "electron_masses_by_direction_mₑ": {"in the ab plane": 0.16, "along c": 1.3}, "electron_density_of_states_mass_mₑ": 0.29, "effective_density_of_conduction_states_at_300_K_per_cm3": 3.8e+18, "conduction_bottom_at": "Γ", "distance_to_the_next_conduction_band_eV": 0.48, "hole_mass_mₑ": 1.1, "hole_masses_by_direction_mₑ": {"in the ab plane": 0.81, "along c": 4.0}, "hole_density_of_states_mass_mₑ": 2.2, "effective_density_of_valence_states_at_300_K_per_cm3": 8.2e+19, "valence_top_at": "Γ", "distance_to_the_next_valence_band_eV": 0.0}, "ground_state": {"method": "r²SCAN", "program": "dft", "energy_above_hull_meV_per_atom": 11, "magnetic_order": "none"}, "notes_on_the_results": {"notes": ["Two bands meet at the valence top, to within 5 meV.", "The remaining notes are on the crystal's structure and ground state.", "The crystal lies 11 meV per atom above another structure of this formula, one from the Materials Project in space group Pnma.", "In r²SCAN, a gap as narrow as this crystal's is often half the real one, or less."]}, "run_times": {"this_property": ["r²SCAN single point with band energies, 3 runs (6 atoms, 100 k-points): from 7 s (bands at 1 k-point) to 14 s (bands at 123 k-points) on 4 vCPUs (AMD EPYC), summing to 34 s.", "r²SCAN single point with band energies, 4 runs (6 atoms, 100 k-points): from 6 s to 9 s (both of those: bands at 320 k-points) on 16 vCPUs (AMD EPYC), summing to 29 s.", "BoltzTraP2, band interpolation and Boltzmann transport (6 atoms, 6 bands, 494 irreducible k-points): 14 s on 4 vCPUs (AMD EPYC).", "Together these used 11 vCPU-minutes."]}}